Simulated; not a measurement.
{"formula": "HoCr4Al8", "space_group": "I4/mmm", "property": "plasma frequency and Fermi velocity", "method": {"name": "r²SCAN", "program": "Our DFT code and BoltzTraP2 26.3.1", "known_error": "In our tests on 28 metals, its plasma frequencies missed the measured ones by 13% in the median and were mostly too high, most of all in the magnets Fe and FeSn, at 1.7 and 2.6 times the measured."}, "notes": ["BoltzTraP2 interpolated the bands from 150 irreducible k-points. The sums over the Fermi surface are at 300 K, without spin–orbit coupling. The plasma frequency is Drude's, unscreened. All electrons are taken to have one mean free path λ, which isn't calculated. Correlations that make electrons heavier are left out.", "These are the figures of the magnetic order that is given, and can change much with that order.", "The remaining notes are on the crystal's structure and ground state.", "Ho is calculated as trivalent, with its 4f electrons held in the core, so their moment and levels are left out. Its PAW file is pslibrary's, regenerated with an added f projector that was set by agreement with VASP.", "r²SCAN can give a metal moments that are too large, or that the real one lacks, and can choose the wrong order."], "structure": {"cell": {"a": 8.995, "c": 5.184}, "sites": [["Ho", "2a", 0, 0, 0], ["Cr", "8f", 0.25, 0.25, 0.25], ["Al", "8i", 0.3483, 0, 0], ["Al", "8j", 0.275, 0.5, 0]], "relaxed_in": "r²SCAN", "starting_structure": "a calculated one from the Materials Project"}, "values": {"plasma_frequency_eV": 2.14, "rms_fermi_velocity_1e5_m_per_s": 3.23, "resistivity_times_mean_free_path_1e-16_ohm_m2": 36.6, "lowest_plasma_frequency_eV": 1.56, "highest_plasma_frequency_eV": 2.38, "resistivity_times_mean_free_path_along_best_axis_1e-16_ohm_m2": 30.3, "resistivity_times_mean_free_path_along_worst_axis_1e-16_ohm_m2": 62.2}, "ground_state": {"method": "r²SCAN", "program": "our DFT code", "energy_above_hull_meV_per_atom": 0, "magnetic_order_without_4f_moments": "antiferromagnetic"}, "notes_on_the_results": {"notes": ["The plasma frequency is 2.38 eV in the ab plane and 1.56 along c, with a root mean square of 2.14. On their own k-mesh, these sums have 0.27 states per eV and atom at the Fermi level.", "The resistivity times λ is 30.3 × 10⁻¹⁶ Ω m² in the ab plane and 62.2 along c, with a harmonic mean of 36.6."]}, "run_times": {"this_property": ["Our DFT code, r²SCAN single point with band energies, 5 runs (26 atoms, 250 k-points, spin-polarised): from 40 s (bands at 64 k-points) to 86 s (bands at 320 k-points) on 16 vCPUs (AMD EPYC), summing to 5.3 min.", "BoltzTraP2, band interpolation and Boltzmann transport, 3 runs (26 atoms, 14 bands): from 3 s (30 irreducible k-points) to 3 s (150 irreducible k-points) on 4 vCPUs (Intel Xeon), summing to 9 s.", "Together these used 85 vCPU-minutes."]}}